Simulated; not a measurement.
{"formula": "Zr2Fe2Co2GaAl", "space_group": "P-4m2", "property": "relaxed structure and formation energy", "method": {"name": "r²SCAN", "program": "dft", "known_error": "On magnetic metals in our tests, it missed measured formation enthalpies by 0.08 eV per atom and volumes by 2% on average. Its competing phases and elements may have used any of our builds. Put on one zero, their energies agreed within 0.13 meV per atom in nine of ten, but about one magnetic run in fifty ended in another state."}, "notes": ["A learned potential took the relaxation's first steps, and DFT finished it. No distortion of lower symmetry was looked for, except any that an order of spins or orbitals brings, so the crystal may be unstable against one.", "The hull is built from a list of measured and predicted phases of these elements, in the same method. Most of those were relaxed by a learned potential and then loosely by DFT, which in a few left the potential's cell as it was.", "In our tests the cohesive energies of 22 transition metals missed by 0.4 eV per atom on average, and a compound carries its elements' errors in proportion.", "The states at the Fermi level are averaged over about 0.1 eV.", "A label such as Zr1 counts that element's sites, in the structure's order.", "Our list of phases has no other structure of this formula, so none was compared.", "r²SCAN puts the magnetic metals Cr, Fe and Co too low in energy beside many of their compounds, so one that has been made can seem unstable, most of all where that element is among its competing phases. In our tests, the formation energies of CoSb, Co₂P, Zr₂Co, HfCo₂, FeGe, FeSi and Cr₃Si lay about 0.1 to 0.2 eV per atom above measured ones, but those of Pt's alloys with Cr or Fe (CrPt₃, FePt, FePt₃ and Fe₃Pt) lay about as far below.", "r²SCAN can give a metal moments that are too large, or that the real one lacks, and can choose the wrong order."], "structure": {"cell": {"a": 4.373, "c": 5.97}, "sites": [["Zr", "1a", 0, 0, 0], ["Zr", "1c", 0.5, 0.5, 0.5], ["Fe", "2g", 0, 0.5, 0.2529], ["Co", "2g", 0, 0.5, 0.7451], ["Ga", "1b", 0.5, 0.5, 0], ["Al", "1d", 0, 0, 0.5]], "relaxed_in": "r²SCAN", "before_relaxation": {"source": "a calculated one from the Open Quantum Materials Database", "space_group": "P-4m2", "cell": {"a": 4.273, "c": 6.044}, "sites": [["Zr", "1a", 0, 0, 0], ["Zr", "1c", 0.5, 0.5, 0.5], ["Fe", "2g", 0, 0.5, 0.2511], ["Co", "2g", 0, 0.5, 0.7487], ["Ga", "1b", 0.5, 0.5, 0], ["Al", "1d", 0, 0, 0.5]]}}, "values": {"formation_energy_eV_per_atom": -0.291, "energy_above_hull_meV_per_atom": 157, "cohesive_energy_eV_per_atom": 4.87, "band_gap_eV": 0.0, "states_at_fermi_level_per_eV_per_atom": 0.41, "unenhanced_sommerfeld_coefficient_mJ_per_K2_per_mol_of_atoms": 0.96, "density_g_per_cm3": 7.4, "volume_Å3_per_atom": 14.27, "magnetic_order": "antiferromagnetic", "kind_of_order_is_decided_in_this_method": true, "net_moment_μB_per_formula_unit": 0.0, "dimensions_of_bonding": 3, "is_polar": false, "nearest_neighbours_Å": {"Co–Al": 2.63, "Zr–Co": 2.63, "Zr–Fe": 2.64, "Fe–Ga": 2.66}, "neighbours": {"Zr1": "4 Fe at 2.66 Å, 4 Co at 2.66 Å, 2 Al at 2.98 Å and 4 Ga at 3.09 Å", "Zr2": "4 Co at 2.63 Å, 4 Fe at 2.64 Å, 2 Ga at 2.98 Å and 4 Al at 3.09 Å", "Fe": "4 Zr (2 at 2.64 and 2 at 2.66 Å), 2 Al at 2.64 Å, 2 Ga at 2.66 Å and 6 Co (1 at 2.94, 1 at 3.03 and 4 at 3.09 Å)", "Co": "4 Zr (2 at 2.63 and 2 at 2.66 Å), 2 Al at 2.63 Å, 2 Ga at 2.66 Å and 6 Fe (1 at 2.94, 1 at 3.03 and 4 at 3.09 Å)", "Ga": "4 Fe at 2.66 Å, 4 Co at 2.66 Å and 6 Zr (2 at 2.98 and 4 at 3.09 Å)", "Al": "4 Co at 2.63 Å, 4 Fe at 2.64 Å and 6 Zr (2 at 2.98 and 4 at 3.09 Å)"}, "lowest_mixture_of_other_formulas": [{"formula": "ZrGa", "space_group": "I4_1/amd", "share_of_atoms": 0.25, "formation_energy_eV_per_atom": -0.724, "structure_is_from": "the Materials Project"}, {"formula": "Co2ZrAl", "space_group": "Fm-3m", "share_of_atoms": 0.227, "formation_energy_eV_per_atom": -0.513, "structure_is_from": "the Materials Project"}, {"formula": "Zr2Fe3Al", "space_group": "P6_3/mmc", "share_of_atoms": 0.204, "formation_energy_eV_per_atom": -0.31, "structure_is_from": "the Materials Project"}, {"formula": "Fe5Co3", "space_group": "Im-3m", "share_of_atoms": 0.182, "formation_energy_eV_per_atom": -0.182, "structure_is_from": "the Materials Project"}, {"formula": "Co2FeAl", "space_group": "Fm-3m", "share_of_atoms": 0.136, "formation_energy_eV_per_atom": -0.393, "structure_is_from": "the Materials Project"}], "energy_above_that_mixture_meV_per_atom": 157}, "notes_on_the_results": {"notes": ["The formation energy is relative to ω-Zr (lower in r²SCAN than its usual form), ferromagnetic bcc Fe, ferromagnetic fcc Co (lower in r²SCAN than its usual form), α-Ga and fcc Al."]}, "run_times": {"relaxation_and_ground_state": ["The learned potential PET-OMat, first guess at the structure, which DFT may not use (8 atoms): 8 s on 4 vCPUs (AMD EPYC).", "r²SCAN single point, 11 runs: from 8 s (8 atoms, 245 k-points, light settings) to 62 s (16 atoms, 196 k-points, spin-polarised, light settings) on 4 vCPUs, summing to 5.3 min.", "r²SCAN single point, 5 runs (spin-polarised): from 22 s (16 atoms, 196 k-points, light settings) to 52 s (16 atoms, 200 k-points, light settings) on 16 vCPUs (Intel Xeon), summing to 3.6 min.", "r²SCAN relaxation, 2 runs (8 atoms, 360 k-points, spin-polarised): 4.1 min (9 steps) and 4.7 min (4 steps) on 16 vCPUs (Intel Xeon).", "r²SCAN single point, 4 runs (8 atoms, spin-polarised, light settings): from 47 s (400 k-points) to 68 s (392 k-points) on 4 vCPUs, summing to 3.9 min.", "r²SCAN relaxation, 3 runs (8 atoms, spin-polarised): from 9 s (360 k-points, 5 steps) to 54 s (768 k-points, 4 steps) on 16 vCPUs, summing to 79 s.", "r²SCAN single point with band energies (8 atoms, 768 k-points, bands at 344 k-points, spin-polarised): 53 s on 16 vCPUs (Intel Xeon).", "Together these used 4.5 vCPU-hours."]}}